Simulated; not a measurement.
{"formula": "TlNO2", "space_group": "P3_121", "property": "relaxed structure and formation energy", "method": {"name": "r²SCAN", "program": "our DFT code", "known_error": "On oxides and halides in our tests, it missed measured formation enthalpies by 0.07 eV per atom and volumes by 1% on average. Its competing phases and elements may have used any of our builds. Put on one zero, their energies agreed within 0.13 meV per atom in nine of ten, but about one magnetic run in fifty ended in another state."}, "notes": ["A learned potential took the relaxation's first steps, and DFT finished it. No distortion of lower symmetry was looked for, except any that an order of spins or orbitals brings, so the crystal may be unstable against one.", "The values with spin–orbit coupling rest on a further run, with no atom moved. All the others leave it out. In our tests on six compounds, our DFT code and VASP differed by 0.01 eV per atom on average in the coupling's effect on the formation energy.", "The hull is built from a list of measured and predicted phases of these elements, in the same method. Most of those were relaxed by a learned potential and then loosely by DFT, which in a few left the potential's cell as it was.", "Without spin–orbit coupling, which lowers free atoms of Tl, Pb, Bi and Po, the cohesive energy is too high.", "The formation energy is relative to hcp Tl, N₂ molecules and O₂ molecules.", "The gap in r²SCAN is typically 20 to 30% too narrow, by our tests."], "structure": {"cell": {"a": 5.564, "c": 7.343}, "sites": [["Tl", "3a", 0.2953, 0, "1/3"], ["N", "3b", 0.3103, 0, "5/6"], ["O", "6c", 0.123, 0.4933, 0.0475]], "relaxed_in": "r²SCAN", "before_relaxation": {"source": "a calculated one from the Materials Project", "space_group": "P3_121", "cell": {"a": 5.703, "c": 7.573}, "sites": [["Tl", "3a", 0.2981, 0, "1/3"], ["N", "3b", 0.3055, 0, "5/6"], ["O", "6c", 0.1179, 0.4841, 0.048]]}}, "values": {"formation_energy_eV_per_atom": -0.434, "energy_above_hull_meV_per_atom": 143, "cohesive_energy_eV_per_atom": 3.57, "band_gap_eV": 1.86, "gap_is_direct": false, "least_direct_gap_eV": 1.92, "density_g_per_cm3": 6.34, "volume_Å3_per_atom": 16.41, "magnetic_order": "none", "formation_energy_with_spin_orbit_eV_per_atom": -0.388, "band_gap_with_spin_orbit_eV": 1.79, "least_direct_gap_with_spin_orbit_eV": 1.82, "dimensions_of_bonding": 3, "is_polar": false, "nearest_neighbours_Å": {"N–O": 1.25, "Tl–O": 2.86}, "neighbours": {"Tl": "8 O at 2.86 to 3.25 Å [2 more O at 3.82 Å]", "N": "2 O at 1.25 Å (115° apart)", "O": "1 N at 1.25 Å and 4 Tl at 2.86 to 3.25 Å"}, "shortest_distances_of_other_pairs_Å": {"Tl–N": 3.16, "Tl–Tl": 3.75}, "lowest_mixture_of_other_formulas": [{"formula": "Tl2O3", "space_group": "Ia-3", "share_of_atoms": 0.417, "formation_energy_eV_per_atom": -0.783, "structure_is_from": "the Materials Project"}, {"formula": "TlNO3", "space_group": "Pnma", "share_of_atoms": 0.417, "formation_energy_eV_per_atom": -0.594, "structure_is_from": "the Materials Project"}, {"formula": "N2", "space_group": "Pa-3", "share_of_atoms": 0.167, "formation_energy_eV_per_atom": -0.016, "structure_is_from": "the Materials Project"}], "energy_above_that_mixture_meV_per_atom": 143}, "measured": ["Measured on TlNO2 (CsCl type, Pm-3m): density 5.7 g/cm³ (single crystal, displacement in xylene).", "Measured on TlNO2 (cubic, Pm-3m): formation enthalpy -142 kJ/mol (298 K).", "Measured on TlNO2 (cubic, Pm-3m): formation enthalpy -142 kJ/mol, or -0.368 eV/atom (298 K)."], "notes_on_the_results": {"notes": ["Through its 8 O, Tl shares faces with 4 Tl, edges with 2 Tl, and corners with 8 Tl. That count leaves out N.", "Another structure of this formula, one from the Materials Project in space group Cm, lies 10 meV per atom above the crystal.", "The relaxed crystal is itself among the listed phases, one from the Materials Project, and the Materials Project or the COD lists a sample in its space group.", "No moments survive from a start with parallel spins.", "The band gap is indirect, from a point near k = (0.03, 0, 0.26) to Γ. At their nearest, the two edges' k-points lie 0.22 Å⁻¹ apart. The least direct gap lies at a point near k = (0.01, 0, 0.19). Here k is in the reciprocal axes of the conventional cell."]}, "run_times": {"relaxation_and_ground_state": ["Our DFT code, r²SCAN single point, 2 runs (12 atoms): 6 s (36 k-points) and 18 s (4×4×4 k-mesh, spin-polarised) on 4 vCPUs (AMD EPYC).", "Our DFT code, r²SCAN relaxation (12 atoms, 4×4×4 k-mesh, 9 steps): 18 s on 4 vCPUs (AMD EPYC).", "Our DFT code, r²SCAN relaxation (12 atoms, 240 k-points, 2 steps): 8 s on 16 vCPUs (AMD EPYC).", "Our DFT code, r²SCAN single point with band energies, 3 runs (12 atoms, 48 k-points): from 8 s (bands at 12 k-points) to 11 s (bands at 39 k-points) on 4 vCPUs (AMD EPYC), summing to 29 s.", "Our DFT code, r²SCAN+SOC single point with band energies (12 atoms, 36 k-points, bands at 10 k-points): 8 s on 16 vCPUs (AMD EPYC).", "Together these used 9.0 vCPU-minutes."]}}